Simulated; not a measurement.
{"formula": "Sm2TiO5", "space_group": "Pnma", "property": "elastic stiffness", "method": {"name": "r²SCAN, from the stresses under strains of about 1% with the atoms relaxed, at 0 K", "program": "our DFT code", "known_error": "In our tests of r²SCAN on semiconductors and insulators without moments, the bulk modulus was typically 6% from the measured one (167 crystals), and the shear modulus 4%, mostly too high (57)."}, "notes": ["The constants are the independent ones, in Voigt's notation, with x along a and y in the plane of a and b.", "The first three moduli are a polycrystal's, as Hill's means of Reuss's and Voigt's bounds, and they give the sound speeds and the Debye temperature. The hydrostatic bulk modulus is a single crystal's, in the limit of zero pressure. The minimum conductivity is Cahill's estimate of what vibrations alone would carry in the same solid fully disordered, at high temperature, and isn't the crystal's.", "An elastically stable crystal can still have unstable vibrations.", "With 4f held in the core, any softening from those electrons' order or their response to a strain is left out. In our tests on 19 such crystals of trivalent lanthanides, eight of them elements, the bulk modulus was typically 4% from the measured one.", "The remaining notes are on the crystal's structure and ground state.", "Sm is calculated as trivalent, with its 4f electrons held in the core, so their moment and levels are left out. Its PAW file is pslibrary's, regenerated with an added f projector that was set by agreement with VASP.", "Sm's empty 4f level may really lie below the conduction band, and narrow the gap.", "The gap in r²SCAN is usually too narrow, unless a real 4f level lies inside it."], "caution": "The crystal's structure or ground state is in some doubt; see the notes after the results.", "values": {"bulk_modulus_GPa": 142, "shear_modulus_GPa": 65.3, "young_modulus_GPa": 170, "poisson_ratio": 0.3, "elastically_stable": true, "elastic_constants_GPa": {"C11": 194, "C12": 92.4, "C13": 106, "C22": 245, "C23": 118, "C33": 221, "C44": 89.0, "C55": 58.1, "C66": 71.9}, "density_g_per_cm3": 6.25, "hydrostatic_bulk_modulus_GPa": 141, "bulk_modulus_bounds_GPa": [141, 144], "shear_modulus_bounds_GPa": [64.0, 66.7], "universal_anisotropy_index": 0.23, "bulk_over_shear_modulus": 2.18, "young_moduli_along_x_y_z_GPa": [136, 173, 140], "linear_compressibilities_along_x_y_z_per_TPa": [3.15, 1.94, 1.99], "longitudinal_sound_speed_km_per_s": 6.06, "transverse_sound_speed_km_per_s": 3.23, "mean_sound_speed_km_per_s": 3.61, "debye_temperature_K": 444, "minimum_lattice_thermal_conductivity_W_per_m_K": 1.2}, "structure": {"cell": {"a": 10.581, "b": 3.78, "c": 11.397}, "sites": [["Sm", "4c", 0.1096, 0.25, 0.2215], ["Sm", "4c", 0.1375, 0.25, 0.5557], ["Ti", "4c", 0.1789, 0.25, 0.8778], ["O", "4c", 0.0156, 0.25, 0.8434], ["O", "4c", 0.2232, 0.25, 0.0384], ["O", "4c", 0.2621, 0.25, 0.7298], ["O", "4c", 0.2646, 0.25, 0.3805], ["O", "4c", 0.4921, 0.25, 0.1044]], "relaxed_in": "r²SCAN", "starting_structure": "a calculated one from the Materials Project"}, "ground_state": {"method": "r²SCAN", "program": "our DFT code", "energy_above_hull_meV_per_atom": 0, "magnetic_order_without_4f_moments": "none"}, "notes_on_the_results": {"notes": ["The remaining notes are on the crystal's structure and ground state.", "Learned potentials relaxed some other structures of this formula and put them higher, and DFT didn't calculate them, so one may still be lower."]}, "run_times": {"this_property": ["Our DFT code, r²SCAN relaxation in a fixed cell for the elastic constants, 7 runs (32 atoms, 40 k-points): from 20 s (4 steps) to 33 s (6 steps) on 16 vCPUs (AMD EPYC), summing to 3.3 min."]}}